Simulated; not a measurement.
{"formula": "YRh3B2", "space_group": "P6/mmm", "property": "relaxed structure and formation energy", "method": {"name": "r²SCAN", "program": "dft", "known_error": "On alloys and other crystals with few anions or none in our tests, it missed measured formation enthalpies by 0.05 eV per atom and volumes by 1.5% on average."}, "notes": ["A learned potential took the relaxation's first steps, and DFT finished it. No distortion of lower symmetry was looked for, except any that an order of spins or orbitals brings, so the crystal may be unstable against one.", "The hull is built from a list of measured and predicted phases of these elements, in the same method. Most of those were relaxed by a learned potential and then loosely by DFT, which in a few left the potential's cell as it was.", "In our tests the cohesive energies of 22 transition metals missed by 0.4 eV per atom on average, and a compound carries its elements' errors in proportion.", "The states at the Fermi level are averaged over about 0.1 eV.", "The formation energy is relative to hcp Y (ferromagnetic in r²SCAN, unlike the real metal; the moments lower it by about 40 meV per atom), fcc Rh and α-rhombohedral B.", "Our list of phases has no other structure of this formula, so none was compared."], "structure": {"cell": {"a": 5.394, "c": 3.115}, "sites": [["Y", "1a", 0, 0, 0], ["Rh", "3g", 0.5, 0, 0.5], ["B", "2c", "1/3", "2/3", 0]], "relaxed_in": "r²SCAN", "before_relaxation": {"source": "a calculated one from the Materials Project", "space_group": "P6/mmm", "cell": {"a": 5.374, "c": 3.148}, "sites": [["Y", "1a", 0, 0, 0], ["Rh", "3g", 0.5, 0, 0.5], ["B", "2c", "1/3", "2/3", 0]]}}, "values": {"formation_energy_eV_per_atom": -0.772, "energy_above_hull_meV_per_atom": 2, "cohesive_energy_eV_per_atom": 6.24, "band_gap_eV": 0.0, "states_at_fermi_level_per_eV_per_atom": 0.36, "unenhanced_sommerfeld_coefficient_mJ_per_K2_per_mol_of_atoms": 0.84, "density_g_per_cm3": 8.87, "volume_Å3_per_atom": 13.08, "magnetic_order": "none", "dimensions_of_bonding": 3, "is_polar": false, "nearest_neighbours_Å": {"Rh–B": 2.2, "Y–B": 3.11}, "neighbours": {"Y": "6 B at 3.11 Å, 12 Rh at 3.11 Å and 2 Y at 3.11 Å", "Rh": "4 B at 2.20 Å, 6 Rh (4 at 2.70 and 2 at 3.11 Å) and 4 Y at 3.11 Å", "B": "6 Rh at 2.20 Å and 3 Y at 3.11 Å"}, "lowest_mixture_of_other_formulas": [{"formula": "Y3Rh8B6", "space_group": "Fmmm", "share_of_atoms": 0.654, "formation_energy_eV_per_atom": -0.787, "structure_is_from": "our own calculations"}, {"formula": "Y2Rh9B6", "space_group": "P6/mmm", "share_of_atoms": 0.218, "formation_energy_eV_per_atom": -0.702, "structure_is_from": "the Materials Project"}, {"formula": "YRh3B", "space_group": "Pm-3m", "share_of_atoms": 0.128, "formation_energy_eV_per_atom": -0.828, "structure_is_from": "the Materials Project"}], "energy_above_that_mixture_meV_per_atom": 2}, "notes_on_the_results": {"notes": ["The relaxed crystal is itself among the listed phases, one from the Materials Project, and the Materials Project or the COD lists a sample in its space group.", "No lower state came from starting with parallel spins."]}, "run_times": {"relaxation_and_ground_state": ["r²SCAN single point, 5 runs (6 atoms): from 2 s (539 k-points, light settings) to 21 s (539 k-points, spin-polarised, light settings) on 4 vCPUs, summing to 44 s.", "r²SCAN relaxation, 2 runs (6 atoms): 35 s (588 k-points, 6 steps) and 39 s (1,296 k-points, 5 steps) on 4 vCPUs (Intel Xeon).", "r²SCAN single point with band energies (6 atoms, 832 k-points, bands at 223 k-points): 14 s on 4 vCPUs (Intel Xeon).", "Together these used 8.8 vCPU-minutes."]}}